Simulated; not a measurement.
{"subject": "A step of wet etching: the Al–O bond of Al(OH)₂(H₂O)–OAl(OH)₂(H₂O), attacked in water by H₂O₂, keeping its O–O bond, with 3 further water molecules", "context": "The cluster is a free molecule that stands for one site of Al₂O₃, with no lattice to hold it. A metal starts with at most four neighbours here, fewer than it has in many solids, and so may react far more easily than its film. Its levels include its uptake of water, which is taken to be fast, so they aren't like for like with a nonmetal's. It can take up only the case's own few waters, which it shares with any second metal, so it may still have too few. The etchant is met in peroxide baths. Clusters and etchants are crossed systematically, so this needn't be a workable etch, and one step's rate isn't a film's etch rate.", "cluster_smiles": "[OH][Al]([OH])(<-[OH2])[O:2][Al:1]([OH])([OH])<-[OH2]", "etchant_smiles": "[OH:3]O", "numbered_atoms": "1 is the centre, 2 leaves it, and 3 or an atom like it attacks. Protons on N, O, S and halogens are free to move, so the names are of the starting forms.", "total_charge": 0, "method": {"search": "A learned potential (OrbMol-v2), with a correction for the solvent that we fitted to DFT, searched at random for the complexes, intermediates and saddles, with protons passing directly or by way of the other molecules. It kept only paths on which the named etchant breaks the named bond, though a water may bind the centre too, and which leave the cluster's other bonds whole. So an attack by another of the molecules, on another bond or on a capping group may be faster. It also left out structures with a further bridge to a metal, which can be much lower. Most of that search ran on a quicker network that we taught to copy the potential, which then refined the lowest. A second search tried more of the waters on each metal, and other ways of sharing them and their protons, at the minima and saddles of the likelier paths, and a third did so again at those that then seemed to decide the barrier. DFT converged those that seemed clearly lower, and ωB97M-V chose among them. B3LYP-D4 binds each of a metal's ligands about 10 kJ/mol more weakly than ωB97M-V. That, and its liking for H₃O⁺, were then allowed for in choosing those forms, the paths and the side wells. All structures are closed shells, so no path by way of radicals, or of the solid's own electrons and holes, was searched.", "structures_and_vibrations": "B3LYP-D4 in PySCF, in a C-PCM continuum of water with SMD's radii (but at least 2 Å for metals), then converged the lowest candidates, followed each saddle downhill to both its ends by relaxations in short steps, and gave the vibrations, by differences of its forces. Its basis is def2-SVP on H to F, and def2-TZVP on heavier atoms without the main groups' f functions, with diffuse functions on N, chalcogens and halogens. Every structure, vibration and energy here is from DFT or beyond. ", "energies": "Final energies are single points by PySCF, in the def2-TZVPD basis with density fitting, in SMD's continuum of water at 25 °C, with SMD18's radii for Br and I and at least 2 Å for each metal. Elements past Kr have def2's scalar-relativistic core potentials, and there is no other relativity, no spin–orbit coupling and no counterpoise correction. The second continuum is C-PCM, with 1.2 times the van der Waals radii (1.32 Å for H, and at least 2.4 Å for metals) and no surface tensions. The values in a vacuum are on the same structures. There most ions with two or more negative charges don't bind their last electrons, which only the basis holds in. CCSD(T) is a composite estimate of its basis limit in a vacuum, with ωB97M-V's solvation energy added: Hartree–Fock in quadruple zeta, MP2's correlation extrapolated from triple and quadruple zeta (both by PySCF), and Psi4's DLPNO-CCSD(T) less its local MP2 in triple zeta, with its normal cut-offs, but for a tight one on pairs and looser ones on triples. The bases are jun-cc-pV(n+d)Z for H, B to F and Al to Cl, cc-pwCVnZ for the d block, and aug-cc-pwCVnZ less its highest diffuse shell for the heavier p block, with core potentials from Cu on. The d block's outer cores and the heavier p block's d shells are correlated, and other cores are frozen. On 14 small reactions of ours, the local approximation was 0.014 eV (0.6% of their mean size) from canonical CCSD(T) on average, and at most 0.04 eV (3%), and bound every complex a little too weakly.", "charges_and_bond_orders": "Charges, Wiberg's bond orders (both in intrinsic atomic orbitals) and frontier levels are ωB97M-V's in SMD. Atoms are numbered by their lines in that point's own structure, and angles are in degrees.", "free_energies": "A free energy adds to each method's energy the zero-point and thermal terms of a rigid rotor and harmonic oscillator, with Grimme's free-rotor entropy for soft modes, at 1 mol/L. Each state is the lowest arrangement that was found for it, with no symmetry number or entropy of conformers, so values are for one bond. Changes of conformer and of hydrogen bonds, the moves of protons away from an intermediate's centre or within the reactants' and products' complexes, and a metal's uptake of water are all taken to be fast.", "barriers_and_rates": "The barrier is the largest rise in free energy along the path, from the separate reactants, their complex, or any intermediate that is reached before that rise's top. B3LYP-D4, with estimated thermal terms, judges which minima off the path are so reached. But where such a minimum seemed deep enough to raise the barrier, and its way in lay within about 30 kJ/mol of that top, ωB97M-V at 25 °C settles it for all methods. Every method's barrier is along the path that is lowest by ωB97M-V, which needn't be its own lowest. Rates are Eyring's, with no tunnelling or recrossing. The continuum is that of pure water at 25 °C at every temperature, which is a rough stand-in for a hot or concentrated bath, and its own entropy is counted in the energy. Bringing molecules together costs a gas's entropy here, so a barrier from the separate reactants probably grows too fast with temperature, by roughly 15 kJ/mol in 100 K, and these rates give no reliable activation energy."}, "known_errors": "These calculations missed their check against measurements, in every method. On 31 measured rates of molecules in water, ωB97M-V's barriers are 13 kJ/mol (17%) off on average, which is over a hundredfold in rate. It orders 49 of 53 clearly different pairs of molecules' rates rightly, but its differences are about as far off as the measured ones are large. Against 19 etch rates of Si, Ge and their compounds, each taken as one site's barrier, it's 27 kJ/mol (30%) off, and orders only 16 of 21 clear pairs rightly, so it doesn't predict selectivities. Its 22 activation energies are 30 kJ/mol (51%) too low on average. No molecule tested an oxidation, fluoride's attack on Si, or any bond of Si or Ge but Si–O, and nothing tested HfO₂, ZrO₂, a low-k film or any III–V compound but AlN. For metals, ωB97M-V's barriers are 15 kJ/mol (29%) too low on average for eight exchanges on dissolved Al and Ga. Against nine etch rates of metals' oxides they are 44 (54%) too low, and order only 8 of 14 clear pairs rightly. In our own tests, three new searches in place of the one, with an earlier and less thorough way of following them up, moved 102 barriers by 4 kJ/mol (6%) on average, 13 of them by over 10, and by at most 26. Converging and vibrating the structures again in a triple-zeta basis on every atom moved 21 smaller cases' barriers by 1.2 kJ/mol (1.4%) on average, and by at most 4. The forces leave out the grid's response. Adding it, on a finer grid, moved 34 structures' free energies by 0.3 kJ/mol on average (0.4% of a typical barrier), and by at most 3.", "separate_reactants": {"about": "The zero of every level is the cluster alone at 1 mol/L, and the etchant together with its waters at 1 mol/L, each in the continuum. The cluster's form has OH(Al) and OH(Al)(Al) in place of the named form's O(Al)(Al) and OH₂(Al), since none was found that is clearly lower by ωB97M-V. Its metal has taken up no more water there, so the other levels include any that it then binds.", "cluster": {"centre": "Al6", "centre's_charge": 1.58, "centre's_neighbours": [{"atoms": "Al6–O5", "group": "OH(Al), which leaves", "length_ang": 1.843, "bond_order": 0.41, "charge": -0.9, "hydrogen_bonds_accepted": 0}, {"atoms": "Al6–O7", "group": "OH", "length_ang": 1.738, "bond_order": 0.66, "charge": -0.99, "hydrogen_bonds_accepted": 0, "angle_from_the_leaving_atom": 109}, {"atoms": "Al6–O8", "group": "OH", "length_ang": 1.74, "bond_order": 0.66, "charge": -0.99, "hydrogen_bonds_accepted": 0, "angle_from_the_leaving_atom": 112}, {"atoms": "Al6–O9", "group": "OH", "length_ang": 1.78, "bond_order": 0.53, "charge": -0.9, "hydrogen_bonds_accepted": 1, "angle_from_the_leaving_atom": 97}], "highest_filled_eV": -10.886, "lowest_empty_eV": 0.419}, "etchant_with_its_waters": {"molecules": "H₂O₂ + 3 H₂O", "highest_filled_eV": -10.452}}, "mechanism": "binding first: the metal takes a new group, beside its waters or in place of one, and the bond breaks afterwards", "lowest_path_found": [{"point": "the reactants' complex", "molecules": "Al₂H₁₀O₈ + H₂O₂ + 2 H₂O", "free_energy_at_25_C_kJ_per_mol": {"ωB97M-V": -15.9, "PBE0-D3(BJ)": -13.9, "r²SCAN-D4": -23.5, "LC-ωPBE-D3(BJ)": -11.9, "CCSD(T)": -10.1, "ωB97M-V in C-PCM": -27.6}, "energy_without_thermal_terms_by_ωB97M-V_kJ_per_mol": -93.0, "centre": "Al6", "centre's_charge": 1.55, "centre's_neighbours": [{"atoms": "Al6–O5", "group": "OH(Al), which leaves", "length_ang": 1.807, "bond_order": 0.45, "charge": -0.92, "hydrogen_bonds_accepted": 0}, {"atoms": "Al6–O7", "group": "OH", "length_ang": 1.763, "bond_order": 0.58, "charge": -0.93, "hydrogen_bonds_accepted": 1, "angle_from_the_leaving_atom": 102}, {"atoms": "Al6–O8", "group": "OH", "length_ang": 1.745, "bond_order": 0.66, "charge": -0.99, "hydrogen_bonds_accepted": 0, "angle_from_the_leaving_atom": 113}, {"atoms": "Al6–O9", "group": "OH", "length_ang": 1.765, "bond_order": 0.57, "charge": -0.94, "hydrogen_bonds_accepted": 1, "angle_from_the_leaving_atom": 101}]}, {"point": "saddle 1", "what": "Between the two ends of its descents, Al6–O10 forms.", "unstable_mode_per_cm": "65i", "that_mode_mostly_changes": ["Al6–O10"], "free_energy_at_25_C_kJ_per_mol": {"ωB97M-V": -0.7, "PBE0-D3(BJ)": -2.0, "r²SCAN-D4": -8.1, "LC-ωPBE-D3(BJ)": 2.4, "CCSD(T)": 6.0, "ωB97M-V in C-PCM": -12.5}, "energy_without_thermal_terms_by_ωB97M-V_kJ_per_mol": -66.0, "centre": "Al6", "centre's_charge": 1.53, "centre's_neighbours": [{"atoms": "Al6–O5", "group": "OH(Al), which leaves", "length_ang": 1.798, "bond_order": 0.46, "charge": -0.92, "hydrogen_bonds_accepted": 0}, {"atoms": "Al6–O7", "group": "OH₂", "length_ang": 1.853, "bond_order": 0.42, "charge": -0.75, "hydrogen_bonds_accepted": 0, "angle_from_the_leaving_atom": 101}, {"atoms": "Al6–O8", "group": "OH", "length_ang": 1.749, "bond_order": 0.6, "charge": -0.93, "hydrogen_bonds_accepted": 1, "angle_from_the_leaving_atom": 111}, {"atoms": "Al6–O9", "group": "OH", "length_ang": 1.734, "bond_order": 0.68, "charge": -0.97, "hydrogen_bonds_accepted": 0, "angle_from_the_leaving_atom": 115}, {"atoms": "Al6–O10", "group": "OH(O)", "length_ang": 2.798, "bond_order": 0.1, "charge": -0.42, "hydrogen_bonds_accepted": 0, "angle_from_the_leaving_atom": 78}]}, {"point": "intermediate 1", "what": "an intermediate with the bond whole, and a new group other than water on the metal", "molecules": "Al₂H₁₀O₉ + 3 H₂O", "free_energy_at_25_C_kJ_per_mol": {"ωB97M-V": -5.9, "PBE0-D3(BJ)": -5.4, "r²SCAN-D4": -16.4, "LC-ωPBE-D3(BJ)": -1.7, "CCSD(T)": 1.7, "ωB97M-V in C-PCM": -25.9}, "energy_without_thermal_terms_by_ωB97M-V_kJ_per_mol": -80.6, "centre": "Al6", "centre's_charge": 1.5, "centre's_neighbours": [{"atoms": "Al6–O5", "group": "OH(Al), which leaves", "length_ang": 1.823, "bond_order": 0.44, "charge": -0.92, "hydrogen_bonds_accepted": 0}, {"atoms": "Al6–O7", "group": "OH₂", "length_ang": 1.929, "bond_order": 0.37, "charge": -0.73, "hydrogen_bonds_accepted": 0, "angle_from_the_leaving_atom": 94}, {"atoms": "Al6–O8", "group": "OH", "length_ang": 1.766, "bond_order": 0.59, "charge": -0.94, "hydrogen_bonds_accepted": 1, "angle_from_the_leaving_atom": 118}, {"atoms": "Al6–O9", "group": "OH", "length_ang": 1.762, "bond_order": 0.61, "charge": -0.94, "hydrogen_bonds_accepted": 1, "angle_from_the_leaving_atom": 115}, {"atoms": "Al6–O10", "group": "OH(O)", "length_ang": 2.092, "bond_order": 0.28, "charge": -0.39, "hydrogen_bonds_accepted": 0, "angle_from_the_leaving_atom": 84}]}, {"point": "saddle 2", "what": "Between the two ends of its descents, H23 moves from O10 to O12.", "unstable_mode_per_cm": "424i", "that_mode_mostly_changes": ["O12–H23", "O10–H23"], "free_energy_at_25_C_kJ_per_mol": {"ωB97M-V": 20.1, "PBE0-D3(BJ)": 13.8, "r²SCAN-D4": 0.8, "LC-ωPBE-D3(BJ)": 20.2, "CCSD(T)": 29.9, "ωB97M-V in C-PCM": 8.1}, "energy_without_thermal_terms_by_ωB97M-V_kJ_per_mol": -50.5, "centre": "Al6", "centre's_charge": 1.5, "centre's_neighbours": [{"atoms": "Al6–O5", "group": "OH(Al), which leaves", "length_ang": 1.843, "bond_order": 0.44, "charge": -0.91, "hydrogen_bonds_accepted": 0}, {"atoms": "Al6–O7", "group": "OH", "length_ang": 1.765, "bond_order": 0.65, "charge": -0.98, "hydrogen_bonds_accepted": 0, "angle_from_the_leaving_atom": 122}, {"atoms": "Al6–O8", "group": "OH₂", "length_ang": 1.971, "bond_order": 0.36, "charge": -0.73, "hydrogen_bonds_accepted": 0, "angle_from_the_leaving_atom": 89}, {"atoms": "Al6–O9", "group": "OH", "length_ang": 1.847, "bond_order": 0.47, "charge": -0.91, "hydrogen_bonds_accepted": 2, "angle_from_the_leaving_atom": 93}, {"atoms": "Al6–O10", "group": "OH(O)", "length_ang": 1.902, "bond_order": 0.4, "charge": -0.47, "hydrogen_bonds_accepted": 0, "angle_from_the_leaving_atom": 111}], "other_changing_bonds": [{"atoms": "O10–H23", "length_ang": 1.2, "bond_order": 0.42}, {"atoms": "O12–H23", "length_ang": 1.213, "bond_order": 0.41}]}, {"point": "intermediate 2", "what": "an intermediate with the bond whole, and a new group other than water on the metal", "molecules": "Al₂H₁₂O₁₀ + 2 H₂O", "free_energy_at_25_C_kJ_per_mol": {"ωB97M-V": -11.1, "PBE0-D3(BJ)": -4.1, "r²SCAN-D4": -18.6, "LC-ωPBE-D3(BJ)": -5.3, "CCSD(T)": -1.9, "ωB97M-V in C-PCM": -23.6}, "energy_without_thermal_terms_by_ωB97M-V_kJ_per_mol": -88.5, "centre": "Al6", "centre's_charge": 1.44, "centre's_neighbours": [{"atoms": "Al6–O5", "group": "OH(Al), which leaves", "length_ang": 1.89, "bond_order": 0.38, "charge": -0.91, "hydrogen_bonds_accepted": 0}, {"atoms": "Al6–O7", "group": "OH₂", "length_ang": 1.974, "bond_order": 0.33, "charge": -0.73, "hydrogen_bonds_accepted": 0, "angle_from_the_leaving_atom": 90}, {"atoms": "Al6–O8", "group": "OH", "length_ang": 1.801, "bond_order": 0.56, "charge": -1.01, "hydrogen_bonds_accepted": 0, "angle_from_the_leaving_atom": 178}, {"atoms": "Al6–O9", "group": "OH₂", "length_ang": 1.994, "bond_order": 0.32, "charge": -0.72, "hydrogen_bonds_accepted": 0, "angle_from_the_leaving_atom": 87}, {"atoms": "Al6–O10", "group": "O(O)", "length_ang": 1.885, "bond_order": 0.47, "charge": -0.61, "hydrogen_bonds_accepted": 0, "angle_from_the_leaving_atom": 91}, {"atoms": "Al6–O13", "group": "OH₂", "length_ang": 1.997, "bond_order": 0.33, "charge": -0.72, "hydrogen_bonds_accepted": 0, "angle_from_the_leaving_atom": 87}]}, {"point": "saddle 3", "what": "Between the two ends of its descents, Al6–O5 breaks and H15 moves from O9 to O3.", "unstable_mode_per_cm": "109i", "that_mode_mostly_changes": ["O5–Al6"], "free_energy_at_25_C_kJ_per_mol": {"ωB97M-V": 34.9, "PBE0-D3(BJ)": 36.6, "r²SCAN-D4": 20.3, "LC-ωPBE-D3(BJ)": 38.7, "CCSD(T)": 46.0, "ωB97M-V in C-PCM": 25.8}, "energy_without_thermal_terms_by_ωB97M-V_kJ_per_mol": -46.2, "centre": "Al6", "centre's_charge": 1.51, "centre's_neighbours": [{"atoms": "Al6–O5", "group": "OH(Al), which leaves", "length_ang": 2.63, "bond_order": 0.13, "charge": -0.88, "hydrogen_bonds_accepted": 1}, {"atoms": "Al6–O7", "group": "OH", "length_ang": 1.762, "bond_order": 0.59, "charge": -0.94, "hydrogen_bonds_accepted": 1, "angle_from_the_leaving_atom": 75}, {"atoms": "Al6–O8", "group": "OH", "length_ang": 1.762, "bond_order": 0.62, "charge": -0.99, "hydrogen_bonds_accepted": 0, "angle_from_the_leaving_atom": 173}, {"atoms": "Al6–O9", "group": "OH₂", "length_ang": 1.832, "bond_order": 0.44, "charge": -0.75, "hydrogen_bonds_accepted": 0, "angle_from_the_leaving_atom": 79}, {"atoms": "Al6–O10", "group": "O(O)", "length_ang": 1.804, "bond_order": 0.53, "charge": -0.58, "hydrogen_bonds_accepted": 1, "angle_from_the_leaving_atom": 78}], "other_changing_bonds": [{"atoms": "O3–H15", "length_ang": 1.408, "bond_order": 0.25}, {"atoms": "O9–H15", "length_ang": 1.068, "bond_order": 0.57}]}, {"point": "the products' complex", "molecules": "AlH₄O₅⁻ + AlH₆O₄⁺ + 3 H₂O", "free_energy_at_25_C_kJ_per_mol": {"ωB97M-V": 14.1, "PBE0-D3(BJ)": 2.4, "r²SCAN-D4": -3.5, "LC-ωPBE-D3(BJ)": 14.5, "CCSD(T)": 22.4, "ωB97M-V in C-PCM": 3.5}, "energy_without_thermal_terms_by_ωB97M-V_kJ_per_mol": -55.9, "centre": "Al6", "centre's_charge": 1.53, "centre's_neighbours": [{"atoms": "Al6–O5", "group": "OH₂(Al), which leaves", "length_ang": 4.204, "bond_order": 0, "charge": -0.77, "hydrogen_bonds_accepted": 0}, {"atoms": "Al6–O7", "group": "OH", "length_ang": 1.775, "bond_order": 0.54, "charge": -0.9, "hydrogen_bonds_accepted": 1}, {"atoms": "Al6–O8", "group": "OH", "length_ang": 1.765, "bond_order": 0.58, "charge": -0.93, "hydrogen_bonds_accepted": 1}, {"atoms": "Al6–O9", "group": "OH", "length_ang": 1.749, "bond_order": 0.66, "charge": -0.99, "hydrogen_bonds_accepted": 0}, {"atoms": "Al6–O11", "group": "O(O)", "length_ang": 1.801, "bond_order": 0.49, "charge": -0.58, "hydrogen_bonds_accepted": 1}]}], "barrier": {"at_25_C_kJ_per_mol": {"ωB97M-V": 50.8, "PBE0-D3(BJ)": 50.5, "r²SCAN-D4": 43.8, "LC-ωPBE-D3(BJ)": 50.6, "CCSD(T)": 56.1, "ωB97M-V in C-PCM": 53.3}, "range_over_the_methods_kJ_per_mol": 12.3, "that_range_as_percent_of_ωB97M-V's_barrier": 24, "by_ωB97M-V_it_runs": "from the reactants' complex to saddle 3", "its_parts_by_ωB97M-V_kJ_per_mol": {"energy_in_a_vacuum": 36.5, "the_continuum": 10.4, "zero_point_energy": -2.6, "thermal_enthalpy": -4.8, "minus_T_times_entropy": 11.4}, "the_same_rise_by_the_structures'_B3LYP-D4_kJ_per_mol": 53.2}, "rates": [{"celsius": 25, "barrier_by_ωB97M-V_kJ_per_mol": 50.8, "log10_of_the_rate_per_second_with_1_mol_per_L_of_etchant": {"ωB97M-V": 3.9, "PBE0-D3(BJ)": 3.9, "r²SCAN-D4": 5.1, "LC-ωPBE-D3(BJ)": 3.9, "CCSD(T)": 3.0, "ωB97M-V in C-PCM": 3.4}}, {"celsius": 80, "barrier_by_ωB97M-V_kJ_per_mol": 52.6, "log10_of_the_rate_per_second_with_1_mol_per_L_of_etchant": {"ωB97M-V": 5.1, "PBE0-D3(BJ)": 5.1, "r²SCAN-D4": 6.1, "LC-ωPBE-D3(BJ)": 5.1, "CCSD(T)": 4.1, "ωB97M-V in C-PCM": 4.7}}], "net_reaction": {"about": "That bond's reaction with the neutral reagent, between separate molecules in the continuum with no explicit water, each at 1 mol/L but for water, which is pure. The form of [OH][Al]([OH])(<-[OH2])[O][Al]([OH])([OH])<-[OH2] that is used has OH(Al) and OH(Al)(Al) in place of the named form's O(Al)(Al) and OH₂(Al), since none was found that is clearly lower by ωB97M-V. Against eight measured equilibria, ωB97M-V's net reactions are 28 kJ/mol (109%) too favourable for the four in which HF replaces a borate's OH, and 6 (47%) off on average for the rest.", "smiles": "OO + [OH][Al]([OH])(<-[OH2])[O][Al]([OH])([OH])<-[OH2] >> O[O][Al]([OH])([OH])<-[OH2] + [OH][Al]([OH])([OH])<-[OH2]", "free_energy_at_25_C_kJ_per_mol": {"ωB97M-V": 50.1, "PBE0-D3(BJ)": 59.3, "r²SCAN-D4": 56.1, "LC-ωPBE-D3(BJ)": 57.1, "CCSD(T)": 48.1, "ωB97M-V in C-PCM": 62.5}, "energy_without_thermal_terms_by_ωB97M-V_kJ_per_mol": 64.4}, "other_saddles_or_held_points": {"about": "These are the structures' own B3LYP-D4 energies, with no thermal terms, above the reactants' complex. None is on the paths above.", "list": [{"between": ["the products' complex", "intermediate 1"], "is_a_saddle": true, "energy_kJ_per_mol": 60.9, "changing_bonds_ang": ["O–Al 2.73"]}]}, "starts_in_the_search": 9863, "series": ["M(OH)₂(H₂O)–OM(OH)₂(H₂O), in which what changes is the element M", "Al(OH)₂(H₂O)–OAl(OH)₂(H₂O) with each etchant"], "structures_ang": {"the separate cluster": ["O 0.049 1.513 2.774", "Al 0.644 0.962 1.247", "O 1.900 2.035 0.735", "O 1.195 -0.788 1.272", "O -0.693 0.722 0.037", "Al -0.977 -0.508 -1.306", "O -2.682 -0.808 -1.462", "O -0.432 0.077 -2.851", "O -0.001 -1.826 -0.615", "H -0.659 1.019 3.208", "H 2.317 1.891 -0.125", "H 0.782 -1.362 0.474", "H 2.133 -1.009 1.392", "H -3.151 -1.209 -0.719", "H 0.498 0.324 -2.942", "H -1.387 1.401 0.088", "H 0.463 -2.435 -1.207"], "the reactants' complex": ["O -0.023 -2.678 1.225", "Al -0.035 -0.921 1.187", "O 1.671 -0.760 2.235", "O -0.812 0.189 2.343", "O 0.811 -0.075 -0.211", "Al 1.596 1.553 -0.232", "O 0.228 2.624 -0.533", "O 2.872 1.672 -1.417", "O 2.267 1.616 1.399", "O -2.352 2.037 1.294", "O -2.166 1.686 -0.096", "O -1.894 -2.595 -1.947", "O -1.722 -0.959 0.214", "O 0.153 -0.863 -2.666", "H 0.714 -3.116 1.669", "H 2.360 -1.403 2.002", "H -1.653 -3.522 -1.786", "H -0.267 0.524 3.066", "H 0.355 3.579 -0.612", "H 2.629 1.915 -2.321", "H 3.070 2.122 1.580", "H 0.521 -0.372 -1.121", "H -1.774 1.354 1.766", "H 2.064 0.154 2.051", "H -2.739 -2.628 -2.424", "H -1.261 2.089 -0.308", "H -1.813 -1.559 -0.567", "H -1.994 -0.044 -0.062", "H -0.215 -0.128 -3.180", "H -0.592 -1.493 -2.548"], "saddle 1": ["O -1.586 -2.009 -1.906", "Al 0.032 -1.843 -1.227", "O 1.326 -2.183 -2.350", "O 0.317 -2.689 0.289", "O 0.057 -0.091 -0.774", "Al -0.878 0.832 0.454", "O 0.399 1.061 1.776", "O -2.065 -0.195 1.226", "O -1.200 2.481 0.024", "O -2.849 0.245 -1.444", "O -3.943 -0.155 -0.589", "O 1.333 -1.288 2.324", "O 2.265 1.219 -1.324", "O 2.379 2.697 1.039", "H -2.063 -2.847 -1.843", "H 1.193 -1.942 -3.276", "H -2.435 -0.639 -1.694", "H 0.539 -3.629 0.270", "H 0.806 0.171 2.065", "H -2.190 -0.110 2.181", "H -1.846 2.640 -0.676", "H 2.130 3.635 0.997", "H 2.180 1.804 -2.093", "H -3.451 -0.229 0.278", "H 0.970 -1.653 3.145", "H 0.958 -1.856 1.589", "H 2.372 1.819 -0.551", "H 0.901 0.393 -1.037", "H 3.202 2.672 1.553", "H 1.149 1.689 1.575"], "intermediate 1": ["O 1.387 -2.452 -2.168", "Al 0.154 -2.045 -1.006", "O 0.487 -2.800 0.543", "O -1.510 -2.213 -1.594", "O 0.148 -0.273 -0.650", "Al -1.006 0.715 0.356", "O 0.323 1.129 1.691", "O -2.059 -0.144 1.484", "O -1.149 2.409 -0.110", "O -2.428 0.091 -1.047", "O -3.733 -0.060 -0.453", "O 1.518 -1.105 2.362", "O 2.442 1.003 -0.968", "O 1.388 3.224 0.235", "H 1.230 -2.229 -3.095", "H 0.772 -3.723 0.580", "H -2.174 -0.871 -1.331", "H -2.039 -2.984 -1.347", "H 0.858 0.322 1.977", "H -1.982 0.039 2.428", "H -1.706 2.615 -0.872", "H 0.426 3.178 -0.006", "H 2.669 1.140 -1.900", "H -3.457 -0.176 0.500", "H 2.480 -1.092 2.248", "H 1.182 -1.770 1.698", "H 2.206 1.895 -0.621", "H 1.033 0.182 -0.793", "H 1.596 4.151 0.423", "H 0.945 1.845 1.434"], "saddle 2": ["O -1.363 -0.639 1.977", "Al -0.378 -1.840 1.136", "O 0.232 -3.149 2.107", "O -1.270 -2.447 -0.264", "O 0.969 -0.856 0.430", "Al 1.106 0.324 -0.979", "O 1.908 -0.120 -2.487", "O -0.626 -0.334 -1.650", "O 2.586 1.164 -0.261", "O 0.097 1.903 -0.651", "O 0.841 3.010 -0.090", "O -1.852 1.572 0.730", "O 3.245 -0.344 1.810", "O -3.045 0.975 -1.654", "H -2.111 -0.948 2.507", "H 0.681 -2.942 2.938", "H -0.932 -1.213 -1.260", "H -0.985 -3.287 -0.650", "H 1.347 -0.550 -3.144", "H -1.441 0.221 -1.715", "H 3.297 1.335 -0.894", "H 1.761 -0.796 1.027", "H -0.852 1.761 0.069", "H 1.733 2.557 0.001", "H -2.509 1.361 0.025", "H -1.697 0.704 1.244", "H 3.074 0.116 2.646", "H 3.173 0.356 1.102", "H -3.786 0.369 -1.820", "H -3.205 1.739 -2.232"], "intermediate 2": ["O -1.594 1.940 -0.128", "Al 0.076 1.780 -0.672", "O 0.094 1.985 -2.420", "O 1.193 2.790 0.232", "O 0.445 0.075 -0.265", "Al -0.333 -1.426 0.580", "O -2.039 -0.444 0.717", "O -1.128 -2.834 1.372", "O 0.123 -0.549 2.311", "O 1.302 -2.362 0.492", "O 2.415 -1.615 -0.089", "O 2.074 1.249 2.261", "O -0.883 -2.023 -1.246", "O -1.202 -0.272 -3.217", "H 0.875 0.118 2.320", "H 0.952 2.034 -2.865", "H 1.816 1.883 1.537", "H 1.802 3.376 -0.236", "H -1.990 0.528 0.424", "H -0.596 -3.639 1.408", "H 0.269 -1.155 3.053", "H -2.780 -0.845 0.238", "H -1.034 -1.347 -1.973", "H 2.965 -1.411 0.687", "H 2.123 1.783 3.068", "H -1.842 2.687 0.434", "H -1.618 -2.653 -1.280", "H 1.378 -0.208 -0.398", "H -2.129 -0.023 -3.351", "H -0.734 0.578 -2.995"], "saddle 3": ["O 2.083 1.727 0.421", "Al 0.763 1.425 -1.007", "O -0.520 2.144 0.042", "O 1.823 2.342 -2.075", "O 0.789 -0.345 -0.736", "Al -0.706 -1.573 1.045", "O -0.986 -2.447 -0.458", "O -1.711 -2.213 2.343", "O -1.475 0.090 1.038", "O 0.927 -1.673 1.805", "O 2.086 -1.781 0.933", "O 1.593 0.722 2.789", "O -0.564 1.163 -2.464", "O -2.209 -0.861 -2.249", "H -1.097 1.006 0.639", "H -0.213 2.713 0.762", "H 0.821 1.145 3.196", "H 1.559 2.385 -3.003", "H 1.288 -0.191 2.533", "H -1.481 -3.085 2.689", "H -2.149 0.277 1.710", "H -1.489 -3.268 -0.359", "H -1.232 0.407 -2.390", "H 1.801 -1.185 0.176", "H 1.899 1.357 1.343", "H 3.007 1.523 0.212", "H -1.047 1.946 -2.769", "H 0.499 -0.913 -1.463", "H -1.775 -1.497 -1.614", "H -2.283 -1.340 -3.088"], "the products' complex": ["O -1.868 -1.276 -3.056", "Al -1.240 -0.997 -1.468", "O -1.694 -2.058 -0.161", "O 0.557 -1.014 -1.666", "O -1.641 0.672 -0.861", "Al 1.461 -0.200 1.839", "O 1.900 -1.196 0.437", "O 1.521 1.503 1.382", "O 2.520 -0.682 3.145", "O -0.606 -1.802 2.268", "O -0.285 -0.381 2.241", "O 1.521 1.075 -2.910", "O 0.342 2.345 -0.806", "O -2.482 0.893 1.551", "H -2.821 -1.210 -3.204", "H -1.888 -2.983 -0.363", "H 1.130 -1.114 -0.791", "H 0.978 -0.273 -2.209", "H 2.155 -2.115 0.602", "H 2.343 1.981 1.555", "H 0.814 2.077 0.046", "H 2.364 -0.306 4.021", "H -1.012 -1.935 1.362", "H -0.905 1.372 -0.884", "H 1.201 1.691 -2.206", "H 2.488 1.141 -2.893", "H -2.071 0.753 0.065", "H 0.138 3.289 -0.727", "H -3.241 0.333 1.775", "H -1.678 0.417 1.914"]}, "run_times": ["search by a learned potential (OrbMol-v2) plus a model of solvation (30 atoms): 826 s on 32 vCPUs (AMD EPYC).", "convergence of saddles, with the descents to their ends, by B3LYP-D4 in C-PCM water, in PySCF, 6 runs (30 atoms): 680 to 1,595 s each on 16 vCPUs (AMD EPYC, Intel Xeon).", "relaxation of the lowest candidates by B3LYP-D4 in C-PCM water, in PySCF, 7 runs (30 atoms): 213 to 568 s each on 16 vCPUs (AMD EPYC).", "search by a learned potential (OrbMol-v2) plus a model of solvation, 8 runs (11 to 30 atoms): 77 to 1,813 s each on 16 vCPUs (AMD EPYC, Intel Xeon).", "vibrations by B3LYP-D4 in C-PCM water, in PySCF, 9 runs (30 atoms): 762 to 1,391 s each on 32 vCPUs (AMD EPYC, Intel Xeon).", "def2-TZVPD single points in PySCF, in four functionals in SMD water, and in ωB97M-V also in C-PCM and a vacuum, 14 runs (30 atoms): 686 to 1,056 s each on 8 vCPUs (AMD EPYC, Intel Xeon).", "relaxation of the lowest candidates by B3LYP-D4 in C-PCM water, in PySCF, 2 runs (17 atoms): 181 to 202 s each on 8 vCPUs (AMD EPYC, Intel Xeon).", "vibrations by B3LYP-D4 in C-PCM water, in PySCF, 2 runs (17 atoms): 223 to 370 s each on 16 vCPUs (AMD EPYC).", "def2-TZVPD single points in PySCF, in four functionals in SMD water, and in ωB97M-V also in C-PCM and a vacuum, 6 runs (4 to 17 atoms): 22 to 396 s each on 4 vCPUs (AMD EPYC, Intel Xeon).", "relaxation of the lowest candidates by B3LYP-D4 in C-PCM water, in PySCF, 4 runs (4 to 13 atoms): 19 to 145 s each on 4 vCPUs (AMD EPYC).", "vibrations by B3LYP-D4 in C-PCM water, in PySCF, 4 runs (4 to 13 atoms): 13 to 184 s each on 4 vCPUs (AMD EPYC, Intel Xeon).", "search by a learned potential (OrbMol-v2) plus a model of solvation, 2 runs (4 to 10 atoms): 60 to 229 s each on 4 vCPUs (AMD EPYC)."]}